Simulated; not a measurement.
{"formula": "RbLiHfS3", "space_group": "Cmcm", "property": "relaxed structure and formation energy", "method": {"name": "r²SCAN", "program": "dft", "known_error": "On compounds other than oxides and halides in our tests, it missed measured formation enthalpies by 0.06 eV per atom and volumes by 1.6% on average. Its competing phases and elements may have used any of our builds. Put on one zero, their energies agreed within 0.13 meV per atom in nine of ten, but about one magnetic run in fifty ended in another state."}, "notes": ["A learned potential took the relaxation's first steps, and DFT finished it. No distortion of lower symmetry was looked for, except any that an order of spins or orbitals brings, so the crystal may be unstable against one.", "The values with spin–orbit coupling rest on a further run, with no atom moved. All the others leave it out.", "The hull is built from a list of measured and predicted phases of these elements, in the same method. Most of those were relaxed by a learned potential and then loosely by DFT, which in a few left the potential's cell as it was.", "In our tests the cohesive energies of 22 transition metals missed by 0.4 eV per atom on average, and a compound carries its elements' errors in proportion.", "A label such as S1 counts that element's sites, in the structure's order.", "The formation energy is relative to bcc Rb, bcc Li, hcp Hf and orthorhombic S₈.", "The gap in r²SCAN is typically 20 to 30% too narrow, by our tests."], "structure": {"cell": {"a": 3.789, "b": 14.504, "c": 9.967}, "sites": [["Rb", "4c", 0, 0.2624, 0.25], ["Li", "4c", 0, 0.5432, 0.25], ["Hf", "4a", 0, 0, 0], ["S", "4c", 0, 0.9517, 0.25], ["S", "8f", 0, 0.3837, 0.5433]], "relaxed_in": "r²SCAN", "before_relaxation": {"source": "a calculated one, made by putting other elements into a structure from the Materials Project or the Crystallography Open Database and relaxing it with the learned potential PET-OMat", "space_group": "Cmcm", "cell": {"a": 3.817, "b": 14.637, "c": 9.957}, "sites": [["Rb", "4c", 0, 0.2619, 0.25], ["Li", "4c", 0, 0.5403, 0.25], ["Hf", "4a", 0, 0, 0], ["S", "4c", 0, 0.9504, 0.25], ["S", "8f", 0, 0.3852, 0.5439]]}}, "values": {"formation_energy_eV_per_atom": -1.73, "energy_above_hull_meV_per_atom": 6, "cohesive_energy_eV_per_atom": 4.66, "band_gap_eV": 1.94, "gap_is_direct": false, "least_direct_gap_eV": 2.12, "density_g_per_cm3": 4.45, "volume_Å3_per_atom": 22.82, "magnetic_order": "none", "formation_energy_with_spin_orbit_eV_per_atom": -1.728, "band_gap_with_spin_orbit_eV": 1.92, "least_direct_gap_with_spin_orbit_eV": 2.09, "dimensions_of_bonding": 3, "is_polar": false, "nearest_neighbours_Å": {"Li–S": 2.31, "Hf–S": 2.57, "Rb–S": 3.33}, "neighbours": {"Rb": "8 S (2 at 3.33, 2 at 3.41 and 4 at 3.51 Å)", "Li": "4 S (2 at 2.31 and 2 at 2.32 Å) [LiS₄ tetrahedron, angles 105 to 126°]", "Hf": "6 S (4 at 2.57 and 2 at 2.59 Å) [HfS₆ octahedron, angles 85 to 95°]", "S1": "2 Li at 2.31 Å (110° apart), 2 Hf at 2.59 Å and 2 Rb at 3.33 Å", "S2": "1 Li at 2.32 Å, 2 Hf at 2.57 Å and 3 Rb (1 at 3.41 and 2 at 3.51 Å)"}, "shortest_distances_of_other_pairs_Å": {"Li–Hf": 3.19, "Rb–Li": 3.7, "Rb–Rb": 3.79, "Li–Li": 3.79, "Hf–Hf": 3.79}, "lowest_mixture_of_other_formulas": [{"formula": "Li2HfS3", "space_group": "C2/m", "share_of_atoms": 0.5, "formation_energy_eV_per_atom": -1.739, "structure_is_from": "Alexandria"}, {"formula": "Rb2HfS3", "space_group": "Pnma", "share_of_atoms": 0.5, "formation_energy_eV_per_atom": -1.734, "structure_is_from": "Alexandria"}], "energy_above_that_mixture_meV_per_atom": 6}, "notes_on_the_results": {"notes": ["Through its 4 S, Li shares edges with 4 Hf, and corners with 2 Li (Li–S–Li 110°). Through its 6 S, Hf shares edges with 4 Li and 2 Hf, and corners with 2 Hf (Hf–S–Hf 149°). That count leaves out Rb.", "Another structure of this formula, one from OQMD in space group Pnma, lies 2 meV per atom below the crystal, which counts as a tie, and its volume is about 5% larger.", "No moments survive from a start with parallel spins.", "The band gap is indirect, from Γ to the zone-boundary point k = (0.5, 0.5, 0). The least direct gap lies at Γ. Here k is in the reciprocal axes of the conventional cell."]}, "run_times": {"relaxation_and_ground_state": ["The learned potential PET-MAD, first guess at the structure, which DFT may not use (12 atoms): 15 s on 4 vCPUs (AMD EPYC).", "r²SCAN single point, 3 runs (12 atoms): from 8 s (24 k-points) to 13 s (144 k-points) on 4 vCPUs (AMD EPYC), summing to 34 s.", "r²SCAN relaxation (12 atoms, 48 k-points, 5 steps): 17 s on 4 vCPUs (AMD EPYC).", "r²SCAN single point with band energies (12 atoms, 48 k-points, bands at 87 k-points): 7 s on 16 vCPUs (AMD EPYC).", "r²SCAN single point with band energies (12 atoms, 48 k-points, bands at 27 k-points): 9 s on 4 vCPUs (AMD EPYC).", "r²SCAN+SOC single point with band energies (12 atoms, 24 k-points, bands at 11 k-points): 8 s on 16 vCPUs (AMD EPYC).", "Together these used 9.0 vCPU-minutes."]}}